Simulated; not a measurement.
{"formula": "Rh3Ir2Cu", "space_group": "P4/mmm", "property": "relaxed structure and formation energy", "method": {"name": "r²SCAN", "program": "our DFT code", "known_error": "On alloys and other crystals with few anions or none in our tests, it missed measured formation enthalpies by 0.05 eV per atom and volumes by 1.5% on average. Its competing phases and elements may have used any of our builds. Put on one zero, their energies agreed within 0.13 meV per atom in nine of ten, but about one magnetic run in fifty ended in another state."}, "notes": ["A learned potential took the relaxation's first steps, and DFT finished it. No distortion of lower symmetry was looked for, except any that an order of spins or orbitals brings, so the crystal may be unstable against one.", "The values with spin–orbit coupling rest on a further run, with no atom moved. All the others leave it out. In our tests on six compounds, our DFT code and VASP differed by 0.01 eV per atom on average in the coupling's effect on the formation energy.", "The hull is built from a list of measured and predicted phases of these elements, in the same method. Most of those were relaxed by a learned potential and then loosely by DFT, which in a few left the potential's cell as it was.", "In our tests the cohesive energies of 22 transition metals missed by 0.4 eV per atom on average, and a compound carries its elements' errors in proportion.", "The states at the Fermi level are averaged over about 0.1 eV.", "A label such as Rh1 counts that element's sites, in the structure's order.", "The formation energy is relative to fcc Rh, fcc Ir and fcc Cu.", "Our list of phases has no other structure of this formula, so none was compared."], "values": {"formation_energy_eV_per_atom": 0.009, "energy_above_hull_meV_per_atom": 31, "cohesive_energy_eV_per_atom": 5.73, "band_gap_eV": 0.0, "states_at_fermi_level_per_eV_per_atom": 1.03, "unenhanced_sommerfeld_coefficient_mJ_per_K2_per_mol_of_atoms": 2.43, "density_g_per_cm3": 15.44, "volume_Å3_per_atom": 13.56, "magnetic_order": "none", "formation_energy_with_spin_orbit_eV_per_atom": -0.001, "band_gap_with_spin_orbit_eV": 0.0, "states_at_fermi_level_with_spin_orbit_per_eV_per_atom": 1.02, "dimensions_of_bonding": 3, "is_polar": false, "nearest_neighbours_Å": {"Rh–Cu": 2.63, "Rh–Ir": 2.66, "Rh–Rh": 2.7}, "neighbours": {"Rh1": "4 Rh at 2.70 Å and 8 Ir at 2.72 Å [cuboctahedron]", "Rh2": "4 Cu at 2.63 Å, 4 Ir at 2.66 Å and 4 Rh at 2.70 Å [cuboctahedron]", "Ir": "8 Rh (4 at 2.66 and 4 at 2.72 Å) and 4 Ir at 2.70 Å [cuboctahedron]", "Cu": "8 Rh at 2.63 Å and 4 Cu at 2.70 Å [cuboctahedron]"}, "shortest_distances_of_other_pairs_Å": {"Ir–Cu": 3.65}, "lowest_mixture_of_other_formulas": [{"formula": "Rh2Ir", "space_group": "Immm", "share_of_atoms": 0.583, "formation_energy_eV_per_atom": -0.025, "structure_is_from": "Alexandria"}, {"formula": "Rh4Ir5", "space_group": "I4/mmm", "share_of_atoms": 0.25, "formation_energy_eV_per_atom": -0.028, "structure_is_from": "OQMD"}, {"formula": "Cu", "share_of_atoms": 0.167}], "energy_above_that_mixture_meV_per_atom": 31}, "structure": {"cell": {"a": 2.701, "c": 11.152}, "sites": [["Rh", "1a", 0, 0, 0], ["Rh", "2g", 0, 0, 0.3385], ["Ir", "2h", 0.5, 0.5, 0.1731], ["Cu", "1d", 0.5, 0.5, 0.5]], "relaxed_in": "r²SCAN", "before_relaxation": {"source": "a calculated one from the Alexandria database", "space_group": "P4/mmm", "cell": {"a": 2.731, "c": 11.284}, "sites": [["Rh", "1a", 0, 0, 0], ["Rh", "2g", 0, 0, 0.3377], ["Ir", "2h", 0.5, 0.5, 0.1725], ["Cu", "1d", 0.5, 0.5, 0.5]]}}, "notes_on_the_results": {"notes": ["No lower state came from starting with parallel or opposed spins."]}, "run_times": {"relaxation_and_ground_state": ["The learned potential PET-MAD, first guess at the structure, which DFT may not use (6 atoms): 9 s on 4 vCPUs (Intel Xeon).", "Our DFT code, r²SCAN single point, 18 runs: from 4 s (6 atoms, 100 k-points, spin-polarised) to 29 s (12 atoms, 196 k-points, spin-polarised, light settings) on 4 vCPUs (AMD EPYC), summing to 4.0 min.", "Our DFT code, r²SCAN relaxation (6 atoms, 484 k-points, 5 steps): 21 s on 4 vCPUs (AMD EPYC).", "Our DFT code, r²SCAN single point with band energies (6 atoms, 600 k-points, bands at 241 k-points): 17 s on 4 vCPUs (AMD EPYC).", "Our DFT code, r²SCAN single point with density of states (6 atoms, 363 k-points, 2,904-point k-mesh for the density of states): 15 s on 4 vCPUs (AMD EPYC).", "Our DFT code, r²SCAN+SOC single point with density of states (6 atoms, 363 k-points, 2,904-point k-mesh for the density of states): 19 s on 16 vCPUs (AMD EPYC).", "Together these used 25 vCPU-minutes."]}}